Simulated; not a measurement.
{"formula": "C13H17BrO3", "space_group": "P2_1", "property": "band gap", "method": {"name": "HSE06, without phonons or spin–orbit coupling, but for the values that name the coupling", "program": "dft", "known_error": "In our tests on crystals of molecules or rare-gas atoms, HSE06's gap was 2 to 4.6 eV narrower than our G₀W₀'s and 3.8 narrower than one measured band gap, though 0.3 above one edge of absorption."}, "notes": ["Coordinates of k are in the reciprocal axes of the conventional cell."], "caution": "The crystal's structure or ground state is in some doubt; see the notes after the results.", "values": {"band_gap_eV": 4.02, "gap_type": "indirect", "valence_top_at": "zone-boundary point k = (0, 0, 0.5)", "conduction_bottom_at": "zone-boundary point k = (0.5, 0, 0)", "least_direct_gap_eV": 4.08, "least_direct_gap_at": "zone-boundary point k = (0, 0, 0.5)", "band_gap_with_spin_orbit_eV": 4.02}, "structure": {"cell": {"a": 6.365, "b": 7.522, "c": 14.049, "beta": 111.09}, "sites": [["C", "2a", 0.0432, 0, -0.0307], ["C", "2a", 0.1321, 0.0289, 0.8939], ["C", "2a", 0.1686, 0.0503, 0.069], ["C", "2a", 0.204, 0.3094, 0.5782], ["C", "2a", 0.3727, 0.4195, 0.3341], ["C", "2a", 0.3169, 0.4715, 0.6383], ["C", "2a", 0.3442, 0.1071, 0.9164], ["C", "2a", 0.3781, 0.1302, 0.0941], ["C", "2a", 0.3807, 0.175, 0.5721], ["C", "2a", 0.386, 0.0646, 0.7467], ["C", "2a", 0.4824, 0.5943, 0.3215], ["C", "2a", 0.4631, 0.1588, 0.0171], ["C", "2a", 0.447, 0.1359, 0.8402], ["H", "2a", -0.0115, 0.2621, 0.439], ["H", "2a", 0.0344, 0.9907, 0.8162], ["H", "2a", 0.0187, 0.5433, 0.6401], ["H", "2a", 0.1213, 0.4398, 1.0487], ["H", "2a", 0.0998, 0.2449, 0.6164], ["H", "2a", 0.2694, 0.3663, 0.2598], ["H", "2a", 0.2685, 0.4365, 0.3805], ["H", "2a", 0.2446, 0.9723, 0.7198], ["H", "2a", 0.1637, 0.9798, 0.5159], ["H", "2a", 0.3487, 0.6901, 0.2832], ["H", "2a", 0.5008, 0.3203, 0.3714], ["H", "2a", 0.3735, 0.7215, 0.9641], ["H", "2a", 0.4299, 0.4303, 0.714], ["H", "2a", 0.4048, 0.7214, 0.1348], ["H", "2a", 0.4167, 0.5368, 0.5993], ["H", "2a", 0.474, 0.1708, 0.1716], ["H", "2a", 0.4989, 0.2449, 0.5446], ["O", "2a", 0.0613, 0.3668, 0.4792], ["O", "2a", 0.1612, 0.6004, 0.6495], ["O", "2a", 0.2777, 1.0444, 0.497], ["Br", "2a", 0.0431, 0.0135, 0.1717]], "relaxed_in": "r²SCAN+rVV10", "starting_structure": "a measured one from the Crystallography Open Database"}, "ground_state": {"method": "r²SCAN+rVV10", "program": "dft", "energy_above_hull_meV_per_atom": 189, "band_gap_eV": 3.27, "magnetic_order": "none"}, "notes_on_the_results": {"notes": ["Spin–orbit coupling doesn't change the gap in r²SCAN on this structure, and so is taken not to change HSE06's.", "The remaining notes are on the crystal's structure and ground state.", "The crystal's relaxation moved far from the starting structure.", "Its cell's a ends 10% longer than in the measured structure from which it began, which is beyond the usual error."]}, "run_times": {"this_property": ["HSE06 single point with band energies (68 atoms, 12 k-points, bands at 6 k-points): 36 s on 16 vCPUs (AMD EPYC).", "r²SCAN single point, 2 runs (68 atoms): 10 s (18 k-points) and 26 s (72 k-points) on 16 vCPUs (AMD EPYC).", "r²SCAN single point with band energies, 3 runs (68 atoms, 18 k-points): from 14 s (bands at 10 k-points) to 37 s (bands at 56 k-points) on 16 vCPUs, summing to 74 s.", "r²SCAN+SOC single point with band energies (68 atoms, 18 k-points, with a search for the band edges over many further k-points): 2.3 min on 16 vCPUs (AMD EPYC).", "Together these used 75 vCPU-minutes.", "Of these, the runs added for a study of the band edges with spin–orbit coupling (methods run: r²SCAN, r²SCAN+SOC) used 66 vCPU-minutes.", "A calculation may also rest on runs that weren't added for it."]}}